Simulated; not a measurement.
{"formula": "NaFe3(SO4)2(OH)6", "space_group": "C2", "property": "vacancy", "of": {"defect": "S vacancy", "charge": 0}, "method": {"name": "r²SCAN+U (U = 2.5 eV on Fe) supercell, relaxed in a fixed cell", "program": "dft", "known_error": ""}, "notes": ["It is in an antiferromagnetic supercell of 104 atoms that repeats every 10.1 Å.", "No start put an electron or a hole on a chosen atom, so a lower state in which one is trapped may have been missed.", "In the compound the chemical potential of S is at most its element's, and wherever it is lower, the vacancy costs less by as much.", "Only the neutral defect was calculated, though in a crystal with a gap a charged one may cost less.", "The remaining notes are on the crystal's structure and ground state.", "In our tests on oxides, the gap in r²SCAN with a U missed measured ones by 0.5 eV on average, and was about as often too wide as too narrow.", "r²SCAN+U can choose the wrong magnetic order, or give one to a crystal that really has none."], "caution": "The crystal's structure or ground state is in some doubt; see the notes after the results.", "values": {"formation_energy_with_its_atom_put_in_its_element_eV": 8.8, "the_same_with_no_atom_moved_eV": 14.82, "element_as": "orthorhombic S₈ (space group Fddd)", "change_of_net_moment_muB": 0.0}, "structure": {"cell": {"a": 11.782, "b": 7.344, "c": 6.936, "beta": 121.2}, "sites": [["Na", "2a", 0, 0, 0], ["Fe", "2b", 0, 0.9812, 0.5], ["Fe", "4c", 0.249, 0.7322, 0.9998], ["H", "4c", 0.012, 0.688, 0.6936], ["H", "4c", 0.0126, 0.2781, 0.6919], ["H", "4c", 0.1931, 0.4824, 0.7183], ["S", "4c", 0.1868, 0.4819, 0.3141], ["O", "4c", 0.069, 0.1704, 0.7434], ["O", "4c", 0.07, 0.7944, 0.7421], ["O", "4c", 0.098, 0.4828, 0.4036], ["O", "4c", 0.1613, 0.3165, 0.1744], ["O", "4c", 0.1615, 0.6471, 0.1742], ["O", "4c", 0.1734, 0.9818, 0.4955], ["O", "4c", 0.2426, 0.4826, 0.8827]], "relaxed_in": "r²SCAN+U (U = 2.5 eV on Fe)", "starting_structure": "a measured one from the Crystallography Open Database"}, "ground_state": {"method": "r²SCAN+U", "program": "dft", "energy_above_hull_meV_per_atom": 0, "magnetic_order": "antiferromagnetic"}, "notes_on_the_results": {"notes": ["Relaxing moves the nearest atoms: 4 O by between 0.16 Å inwards and 0.10 Å outwards. That counts only the distance from the site, and the whole move is up to 1.88 Å. The distances that shorten by 0.4 Å or more, to under 3.6 Å, are 2 O–O from 2.42 to 1.30 Å, 1 Na–O from 3.07 to 2.62 Å, 1 Fe–O from 4.42 to 2.82 Å, 2 Fe–O from 3.63 to 3.01 Å, 1 Na–O from 4.50 to 3.58 Å, 1 Fe–O from 4.44 to 3.54 Å and 16 more, which may include new bonds.", "The crystal's gap in r²SCAN+U is 2.56 eV, and the vacancy leaves 2.0 electrons in it, about 0.8 eV above the valence band, and 1.0 electrons in it, about 1.5 eV above the valence band, and 1.0 empty states in it, about 2.2 eV above the valence band. Further filled levels lie up to about 0.3 eV above the valence band.", "A learned potential (PET-OMat) gave DFT its first guess. It also pushed the atoms around this vacancy to look for other minima, and the lowest that it reached in that way led DFT to a higher form. Ten further starting structures for DFT had a new bond or two between the vacancy's anions, or one anion moved into the empty site. One of the first kind gave the lowest form. Also relaxed: the same site from a starting structure with bonded anions, 0.14 eV higher (its largest move is O's 1.39 Å, its shortest new contact is O–O at 1.29 Å and its highest filled level lies about 1.3 eV above the valence band); the same site from a pushed guess, 0.18 eV higher (its largest move is O's 1.60 Å, its shortest new contact is O–O at 1.29 Å and its highest filled level lies about 1.2 eV above the valence band); the same site from a starting structure with an anion in the empty site, 1.10 eV higher (its largest move is O's 1.47 Å and its shortest new contact is O–O at 1.43 Å); the same site from a starting structure with an anion in the empty site, 1.36 eV higher; the same site from a starting structure with an anion in the empty site, 1.39 eV higher; the same site from a starting structure with bonded anions, 1.56 eV higher; the same site from a starting structure with bonded anions, 1.71 eV higher; the same site from a starting structure with bonded anions, 2.07 eV higher; the same site from a starting structure with bonded anions, 2.43 eV higher; the same site from the undistorted crystal, 4.47 eV higher.", "The remaining notes are on the crystal's structure and ground state.", "The crystal's relaxation began in space group R-3m with 26 atoms in the primitive cell, and didn't keep that symmetry.", "In rougher runs, whose k-points may differ, another magnetic order lies only 0.6 meV per Fe above the one that is given, and has a gap in r²SCAN+U that is about 0.3 eV narrower.", "A non-collinear magnetic order, of which none was calculated, is likely to be lower."]}, "run_times": {"this_property": ["The learned potential PET-OMat, relaxations of a supercell with a vacancy (103 atoms, 1 defect position): 4.1 min on 16 vCPUs (AMD EPYC).", "r²SCAN+U relaxation in a fixed cell, 13 runs (8 k-points, spin-polarised): from 82 s (104 atoms, 6 steps) to 11 min (103 atoms, 11 steps) on 16 vCPUs, summing to 49 min.", "r²SCAN+U single point, 6 runs (spin-polarised): from 38 s (52 atoms, 32 k-points) to 2.0 min (103 atoms, 16 k-points) on 16 vCPUs, summing to 7.6 min.", "Together these used 16 vCPU-hours.", "Its runs, timed or not, include those on the perfect crystal, but not any shared ones behind its element's energy."]}}